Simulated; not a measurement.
{"formula": "Ag2ZrF6", "space_group": "C2/c", "property": "spin–orbit splittings at the band edges", "method": {"name": "r²SCAN with spin–orbit coupling", "program": "dft", "known_error": "In our tests on 11 semiconductors with no atom heavier than tellurium, r²SCAN's split-off energies were typically 5% under the measured ones (in Carrier and Wei, arXiv:cond-mat/0403409), while its gaps are usually too narrow, and its spin splittings have had only one test against measurement (Sakano et al., arXiv:1205.3005)."}, "notes": ["The bands, and so the gap, were made self-consistent with spin–orbit coupling, with no atom moved.", "The crystal has an inversion, which with time reversal keeps every level twofold, so no band's spins are split.", "Coordinates of k are in the reciprocal axes of the conventional cell.", "The remaining notes are on the crystal's structure and ground state.", "r²SCAN puts Cu's and Ag's filled d levels too high, so such a compound's gap is typically 1 to 2 eV too narrow, and can close."], "caution": "The crystal's structure or ground state is in some doubt; see the notes after the results.", "structure": {"cell": {"a": 6.363, "b": 10.996, "c": 6.768, "beta": 94.29}, "sites": [["Ag", "8f", 0.0105, 0.1618, 0.0085], ["Zr", "4e", 0, 0.5489, 0.25], ["F", "8f", 0.0436, 0.3969, 0.0535], ["F", "8f", 0.1964, 0.2995, 0.7255], ["F", "8f", 0.1986, 0.0118, 0.6766]], "relaxed_in": "r²SCAN", "starting_structure": "a guess, made by putting other elements into another crystal's structure, and relaxing or resizing it with learned potentials"}, "values": {"r²SCAN_gap_without_the_coupling_eV": 2.72, "r²SCAN_gap_with_the_coupling_eV": 2.64, "valence_top_at": "zone-boundary point k = (0, 1, 0)", "conduction_bottom_at": "Γ", "valence_spin_splitting_meV": 0, "valence_spin_splitting_coefficient_α_eV_Å": 0, "conduction_spin_splitting_meV": 0, "conduction_spin_splitting_coefficient_α_eV_Å": 0}, "ground_state": {"method": "r²SCAN", "program": "dft", "energy_above_hull_meV_per_atom": 0, "magnetic_order": "none"}, "notes_on_the_results": {"notes": ["Without the coupling, neither edge is a threefold level that lies clear of the other bands, so no split-off energy is given.", "The remaining notes are on the crystal's structure and ground state.", "Learned potentials relaxed some other structures of this formula and put them higher, and DFT didn't calculate them, so one may still be lower."]}, "run_times": {"this_property": ["r²SCAN+SOC single point with band energies (18 atoms, 45 k-points, with a search for the band edges over many further k-points): 22 s on 16 vCPUs (AMD EPYC)."]}}